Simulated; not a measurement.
{"formula": "BaOsO5", "space_group": "Imm2", "property": "Bader charges", "method": {"name": "r²SCAN, with Bader's analysis of the density", "program": "our DFT code", "known_error": "In our tests on over 100 crystals, our DFT code's and VASP's mean charges of an element differed by 0.01 e in the median, and by about 0.3 e at most, in perchlorates, where our DFT code's match a calculation with all the electrons."}, "notes": ["Sites are numbered by element in the order of the structure's list, and are given only where an element's atoms differ by 0.05 e or more.", "A Bader charge is not an oxidation state: in a salt it's usually smaller, and in an alloy it also counts how the atoms share the space.", "Our own script averages the atoms' charges, and gives any maximum of the density on a bond between two like atoms of a non-metal or metalloid to those atoms.", "The values leave out spin–orbit coupling.", "The remaining notes are on the crystal's structure and ground state.", "The gap in r²SCAN is typically 20 to 30% too narrow, by our tests."], "structure": {"cell": {"a": 6.467, "b": 8.643, "c": 4.605}, "sites": [["Ba", "2a", 0, 0, 0], ["Os", "2b", 0, 0.5, 0.0698], ["O", "2b", 0, 0.5, 0.4451], ["O", "4c", 0.2254, 0, 0.4954], ["O", "4d", 0, 0.3034, 0.9586]], "relaxed_in": "r²SCAN", "starting_structure": "a calculated one from the Alexandria database"}, "values": {"mean_charges_e": {"Ba": 1.72, "Os": 2.91, "O": -0.93}, "charges_of_unlike_sites_e": {"O1": -0.84, "O2": -0.98, "O3": -0.91}, "mean_basin_volumes_Å3": {"Ba": 26.1, "Os": 10.1, "O": 17.6}}, "ground_state": {"method": "r²SCAN", "program": "our DFT code", "energy_above_hull_meV_per_atom": 50, "magnetic_order": "none"}, "notes_on_the_results": {"notes": ["The basins leave out 3% of the cell, where the density is under 0.001 electrons per bohr³.", "The remaining notes are on the crystal's structure and ground state.", "The crystal lies 50 meV per atom above another structure of this formula, one from our own calculations in space group R32."]}, "run_times": {"this_property": ["Our DFT code, r²SCAN single point with Bader charges (7 atoms, 288 k-points): 19 s on 4 vCPUs (Intel Xeon)."]}}